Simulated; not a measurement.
{"material": "Rh(001) on Al-ended Ti₂AlC(0001) (211 MAX structure)", "family": "metal films on ceramics with which they would react", "design": {"metal": "Rh(001)", "substrate": "Ti2AlC(0001):Al"}, "interface": "Rh(001) on Al-ended Ti₂AlC(0001) (211 MAX structure)", "metal_structure": "fcc", "model": "A clean film on a clean face, at 0 K. It is strained to a common cell with at least six of its atoms to a layer, and never to a smaller one or a multiple of that, even where the two lattices match, so it usually meets the face at many different sites. The work of adhesion is the work to part them, or twice the metal's surface energy if that is less. The contact angle follows from it by the Young–Dupré equation.", "method": "r²SCAN+rVV10 with PAW at 450 eV, in the DFT code. The learned potential PET-MAD searched for the face's reconstruction and the film's placing, and DFT relaxed the lowest that it found, with the ceramic's lower half held and the film's outer layers rigid. There is no dipole correction. Each material's crystal and surface energy, and an insulator's band edges, were calculated once beforehand, and aren't among this design's timed runs.", "check_against_measurements": {"summary": "This method failed its check. On 45 pairs that would react, changes in the work of adhesion were 1.3 J/m² from those of liquid drops, mostly read at second hand, where 0.45 was allowed and predicting none gives 0.94. Under half of the large changes had the right sign. The drops' works were divided by 0.78, for temperature. A real drop lies on the products of its reaction, while this film lies on the unreacted crystal. The angle was not scored, and the height and any barrier are unchecked.", "properties": {}}, "warnings": ["This face's ending names its highest atoms, or an ionic crystal's highest cation, which needn't make up its whole outer plane."], "work_of_adhesion_J_per_m2": 5.62, "work_to_part_J_per_m2": 5.62, "work_to_part_before_sides_relax_J_per_m2": 6.13, "work_to_part_by_PET_MAD_J_per_m2": 5.13, "given_back_as_sides_relax_J_per_m2": {"film": 0.07, "ceramic": 0.44}, "contact_angle_degrees": 34, "metal_surface_energy_J_per_m2": 3.08, "ceramic_surface_energy_mean_of_both_faces_J_per_m2": 2.33, "first_layer_above_highest_ceramic_atom_angstrom": 1.72, "first_layer_to_nearest_ceramic_atom": {"Rh–Al": {"least_angstrom": 2.42, "mean_angstrom": 2.45, "film_atoms": 8, "film_atoms_near_the_least": 8, "near_means_within_angstrom": 0.35}, "Rh–Ti": {"least_angstrom": 4.1, "mean_angstrom": 4.18, "film_atoms": 8, "film_atoms_near_the_least": 8, "near_means_within_angstrom": 0.35}, "Rh–C": {"least_angstrom": 5.3, "mean_angstrom": 5.36, "film_atoms": 8, "film_atoms_near_the_least": 8, "near_means_within_angstrom": 0.35}}, "in_the_top_angstrom_of_a_cell_of_the_bare_face": "1 Al", "area_angstrom2": 56.4, "film_principal_strains": [-0.0039, -0.0141], "angle_as_laid_between_film_shortest_in_plane_bond_and_face_shortest_repeat_degrees": 0.0, "k_mesh": [5, 3, 1], "crystals": ["Ti₂AlC is indexed in P63/mmc, with a = 3.049 Å, c = 13.687 Å, as DFT relaxed it. It started from the Materials Project's entry mp-12990, which PET-MAD relaxed first."], "structure_relaxed_by_PET_MAD": {"cell_angstrom": [[4.574, -2.641, 0.0], [3.049, 10.563, 0.0], [0.0, 0.0, 29.995]], "elements": ["Al", "Al", "Al", "Al", "Al", "Al", "Al", "Ti", "Ti", "Ti", "Ti", "Ti", "Ti", "Ti", "C", "C", "C", "C", "C", "C", "C", "Ti", "Ti", "Ti", "Ti", "Ti", "Ti", "Ti", "Al", "Al", "Al", "Al", "Al", "Al", "Al", "Ti", "Ti", "Ti", "Ti", "Ti", "Ti", "Ti", "C", "C", "C", "C", "C", "C", "C", "Ti", "Ti", "Ti", "Ti", "Ti", "Ti", "Ti", "Rh", "Rh", "Rh", "Rh", "Rh", "Rh", "Rh", "Rh", "Rh", "Rh", "Rh", "Rh", "Rh", "Rh", "Rh", "Rh", "Rh", "Rh", "Rh", "Rh", "Rh", "Rh", "Rh", "Rh", "Rh", "Rh", "Rh", "Rh", "Rh", "Rh", "Rh", "Rh"], "positions_angstrom": [[5.726, 3.352, 16.997], [4.593, 0.878, 17.019], [3.209, 4.32, 16.988], [3.018, -1.34, 16.998], [0.926, 0.359, 16.989], [4.668, 6.806, 16.984], [2.549, 8.415, 16.983], [3.034, 7.0, 14.618], [1.517, 4.404, 14.636], [4.601, 4.441, 14.605], [4.566, -0.878, 14.636], [3.044, 1.76, 14.714], [6.125, 7.071, 14.615], [4.55, 9.635, 14.609], [4.57, 7.902, 13.463], [3.048, 5.271, 13.46], [6.111, 5.29, 13.463], [1.529, 2.635, 13.519], [4.557, 2.644, 13.513], [4.579, -2.64, 13.461], [3.035, 0.008, 13.514], [6.089, 3.511, 12.33], [4.565, 0.882, 12.36], [3.043, 3.507, 12.348], [3.05, -1.752, 12.331], [1.53, 0.887, 12.349], [4.576, 6.158, 12.317], [3.051, 8.797, 12.318], [3.049, 7.042, 10.059], [1.525, 4.401, 10.059], [4.574, 4.401, 10.059], [4.574, -0.88, 10.059], [3.049, 1.761, 10.059], [6.099, 7.042, 10.059], [1.525, -0.88, 10.059], [6.098, 3.52, 7.792], [4.573, 0.88, 7.792], [3.049, 3.52, 7.792], [6.098, 8.802, 7.792], [1.524, 0.88, 7.792], [4.574, 6.161, 7.792], [3.049, 8.802, 7.792], [4.574, 7.922, 6.618], [3.049, 5.281, 6.618], [6.098, 5.281, 6.618], [1.524, 2.641, 6.618], [4.574, 2.641, 6.618], [7.623, 7.922, 6.618], [3.049, -0.0, 6.618], [3.049, 7.042, 5.5], [1.524, 4.401, 5.5], [4.574, 4.401, 5.5], [4.574, -0.88, 5.5], [3.049, 1.761, 5.5], [6.098, 7.042, 5.5], [4.574, 9.683, 5.5], [6.198, 1.488, 18.809], [7.513, 3.821, 18.697], [8.862, 6.159, 18.71], [10.238, 8.453, 18.765], [8.481, 0.131, 18.765], [9.78, 2.468, 18.71], [6.556, 7.445, 18.699], [7.92, 9.75, 18.811], [4.384, 1.004, 20.743], [5.708, 3.303, 20.689], [7.038, 5.617, 20.677], [8.38, 7.916, 20.696], [6.675, -0.32, 20.702], [8.018, 2.007, 20.695], [9.338, 4.32, 20.677], [10.677, 6.628, 20.69], [6.193, 1.499, 22.601], [7.527, 3.81, 22.601], [8.861, 6.12, 22.601], [10.196, 8.431, 22.601], [8.48, 0.178, 22.601], [9.814, 2.489, 22.601], [6.574, 7.441, 22.601], [7.908, 9.752, 22.601], [4.383, 1.004, 24.495], [5.717, 3.314, 24.495], [7.051, 5.625, 24.495], [8.385, 7.936, 24.495], [6.67, -0.317, 24.495], [8.004, 1.994, 24.495], [9.338, 4.305, 24.495], [10.672, 6.616, 24.495]]}, "structure_relaxed_by_DFT": {"cell_angstrom": [[4.574, -2.641, 0.0], [3.049, 10.563, 0.0], [0.0, 0.0, 29.995]], "elements": ["Al", "Al", "Al", "Al", "Al", "Al", "Al", "Ti", "Ti", "Ti", "Ti", "Ti", "Ti", "Ti", "C", "C", "C", "C", "C", "C", "C", "Ti", "Ti", "Ti", "Ti", "Ti", "Ti", "Ti", "Al", "Al", "Al", "Al", "Al", "Al", "Al", "Ti", "Ti", "Ti", "Ti", "Ti", "Ti", "Ti", "C", "C", "C", "C", "C", "C", "C", "Ti", "Ti", "Ti", "Ti", "Ti", "Ti", "Ti", "Rh", "Rh", "Rh", "Rh", "Rh", "Rh", "Rh", "Rh", "Rh", "Rh", "Rh", "Rh", "Rh", "Rh", "Rh", "Rh", "Rh", "Rh", "Rh", "Rh", "Rh", "Rh", "Rh", "Rh", "Rh", "Rh", "Rh", "Rh", "Rh", "Rh", "Rh", "Rh"], "positions_angstrom": [[5.726, 3.358, 16.991], [4.534, 0.909, 17.016], [3.225, 4.324, 16.987], [3.01, -1.347, 16.991], [0.923, 0.336, 16.986], [4.673, 6.8, 16.972], [2.553, 8.408, 16.972], [3.045, 7.006, 14.615], [1.524, 4.412, 14.636], [4.605, 4.439, 14.609], [4.566, -0.884, 14.635], [3.05, 1.76, 14.697], [6.13, 7.066, 14.614], [4.558, 9.639, 14.61], [4.576, 7.905, 13.461], [3.052, 5.272, 13.461], [6.116, 5.29, 13.462], [1.53, 2.639, 13.53], [4.563, 2.642, 13.511], [4.584, -2.637, 13.461], [3.043, 0.01, 13.511], [6.093, 3.514, 12.333], [4.572, 0.882, 12.359], [3.046, 3.507, 12.354], [3.053, -1.751, 12.332], [1.536, 0.891, 12.354], [4.581, 6.159, 12.322], [3.056, 8.8, 12.321], [3.049, 7.042, 10.059], [1.525, 4.401, 10.059], [4.574, 4.401, 10.059], [4.574, -0.88, 10.059], [3.049, 1.761, 10.059], [6.099, 7.042, 10.059], [1.525, -0.88, 10.059], [6.098, 3.52, 7.792], [4.573, 0.88, 7.792], [3.049, 3.52, 7.792], [6.098, 8.802, 7.792], [1.524, 0.88, 7.792], [4.574, 6.161, 7.792], [3.049, 8.802, 7.792], [4.574, 7.922, 6.618], [3.049, 5.281, 6.618], [6.098, 5.281, 6.618], [1.524, 2.641, 6.618], [4.574, 2.641, 6.618], [7.623, 7.922, 6.618], [3.049, -0.0, 6.618], [3.049, 7.042, 5.5], [1.524, 4.401, 5.5], [4.574, 4.401, 5.5], [4.574, -0.88, 5.5], [3.049, 1.761, 5.5], [6.098, 7.042, 5.5], [4.574, 9.683, 5.5], [6.179, 1.484, 18.777], [7.507, 3.812, 18.674], [8.857, 6.148, 18.708], [10.218, 8.448, 18.768], [8.472, 0.141, 18.769], [9.783, 2.471, 18.709], [6.558, 7.448, 18.675], [7.909, 9.762, 18.778], [4.379, 1.0, 20.712], [5.708, 3.307, 20.664], [7.034, 5.619, 20.654], [8.375, 7.922, 20.666], [6.666, -0.32, 20.679], [8.006, 2.002, 20.667], [9.33, 4.315, 20.655], [10.67, 6.619, 20.664], [6.187, 1.498, 22.57], [7.521, 3.808, 22.57], [8.855, 6.119, 22.57], [10.19, 8.43, 22.57], [8.474, 0.177, 22.57], [9.808, 2.488, 22.57], [6.568, 7.44, 22.57], [7.902, 9.75, 22.57], [4.377, 1.002, 24.464], [5.711, 3.313, 24.464], [7.045, 5.624, 24.464], [8.379, 7.935, 24.464], [6.664, -0.318, 24.464], [7.998, 1.993, 24.464], [9.332, 4.304, 24.464], [10.666, 6.614, 24.464]]}, "notes_on_the_results": {"warnings": ["The ceramic itself would cleave for less than the work of adhesion, at 4.66 J/m².", "By PET-MAD's energies of known phases, these two would react, by 0.51 eV an atom. This is their contact before any new phase has grown."]}, "run_times": ["search of a film's placings with PET-MAD (88 atoms): 68 s on 16 vCPUs (Intel Xeon).", "r²SCAN+rVV10 relaxation of a slab, 5 runs (32 to 88 atoms): 73 to 322 s each on 16 vCPUs (AMD EPYC, Intel Xeon)."]}